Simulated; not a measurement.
{"formula": "TiTaSe4", "space_group": "P2/m", "property": "relaxed structure and formation energy", "method": {"name": "r²SCAN+rVV10", "program": "dft", "known_error": "On layered crystals in our tests, it missed measured formation enthalpies by 0.08 eV per atom and volumes by 1.9% on average. Its competing phases and elements may have used any of our builds. Put on one zero, their energies agreed within 0.13 meV per atom in nine of ten, but about one magnetic run in fifty ended in another state."}, "notes": ["A learned potential took the relaxation's first steps, and DFT finished it. No distortion of lower symmetry was looked for, except any that an order of spins or orbitals brings, so the crystal may be unstable against one.", "The values with spin–orbit coupling rest on a further run, with no atom moved. All the others leave it out.", "The hull is built from a list of measured and predicted phases of these elements, in the same method. Most of those were relaxed by a learned potential and then loosely by DFT, which in a few left the potential's cell as it was.", "In our tests the cohesive energies of 22 transition metals missed by 0.4 eV per atom on average, and a compound carries its elements' errors in proportion.", "The states at the Fermi level are averaged over about 0.1 eV.", "A label such as Se1 counts that element's sites, in the structure's order.", "The formation energy is relative to ω-Ti (lower in r²SCAN+rVV10 than its usual form), bcc Ta and trigonal Se.", "Our list of phases has no other structure of this formula, so none was compared."], "values": {"formation_energy_eV_per_atom": -1.119, "energy_above_hull_meV_per_atom": 3, "cohesive_energy_eV_per_atom": 5.13, "band_gap_eV": 0.0, "states_at_fermi_level_per_eV_per_atom": 0.38, "unenhanced_sommerfeld_coefficient_mJ_per_K2_per_mol_of_atoms": 0.9, "density_g_per_cm3": 6.81, "volume_Å3_per_atom": 22.13, "magnetic_order": "none", "formation_energy_with_spin_orbit_eV_per_atom": -1.118, "band_gap_with_spin_orbit_eV": 0.0, "states_at_fermi_level_with_spin_orbit_per_eV_per_atom": 0.39, "dimensions_of_bonding": 2, "is_polar": false, "nearest_neighbours_Å": {"Ti–Se": 2.56, "Ta–Se": 2.57}, "neighbours": {"Ti": "6 Se (4 at 2.56 and 2 at 2.57 Å) [TiSe₆ octahedron, angles 86 to 94°]", "Ta": "6 Se (2 at 2.57 and 4 at 2.59 Å) [TaSe₆ octahedron, angles 86 to 94°]", "Se1": "1 Ti at 2.57 Å and 2 Ta at 2.59 Å", "Se2": "2 Ti at 2.56 Å and 1 Ta at 2.57 Å"}, "shortest_distances_of_other_pairs_Å": {"Ti–Ti": 3.51, "Ta–Ta": 3.51, "Ti–Ta": 3.52}, "lowest_mixture_of_other_formulas": [{"formula": "Ti2TaSe6", "space_group": "P-31m", "share_of_atoms": 0.75, "formation_energy_eV_per_atom": -1.183, "structure_is_by_analogy": true}, {"formula": "TaSe2", "space_group": "P6_3/mmc", "share_of_atoms": 0.25, "formation_energy_eV_per_atom": -0.938, "structure_is_from": "the Materials Project"}], "energy_above_that_mixture_meV_per_atom": 3}, "structure": {"cell": {"a": 6.102, "b": 3.514, "c": 6.193, "beta": 89.93}, "sites": [["Ti", "1a", 0, 0, 0], ["Ta", "1e", 0.5, 0.5, 0], ["Se", "2m", 0.3308, 0, 0.7428], ["Se", "2n", 0.1644, 0.5, 0.2521]], "relaxed_in": "r²SCAN+rVV10", "before_relaxation": {"source": "a calculated one from the Materials Project", "space_group": "P2/m", "cell": {"a": 6.14, "b": 3.538, "c": 6.387, "beta": 90.11}, "sites": [["Ti", "1a", 0, 0, 0], ["Ta", "1e", 0.5, 0.5, 0], ["Se", "2m", 0.3309, 0, 0.7515], ["Se", "2n", 0.165, 0.5, 0.2438]]}}, "notes_on_the_results": {"notes": ["Through its 6 Se, Ti shares edges with 2 Ti and 4 Ta. Through its 6 Se, Ta shares edges with 4 Ti and 2 Ta.", "The strongest bonds, judged by their lengths, form layers, and the shortest contact between those is Se–Se at 3.65 Å.", "No lower state came from starting with parallel or opposed spins. The first, coarse run had moments, which died in the relaxation."]}, "run_times": {"relaxation_and_ground_state": ["r²SCAN+rVV10 single point, 7 runs (6 atoms): from 11 s (224 k-points, light settings) to 20 s (224 k-points, spin-polarised, light settings) on 4 vCPUs (AMD EPYC), summing to 1.7 min.", "r²SCAN+rVV10 single point, 4 runs (12 atoms, spin-polarised, light settings): from 9 s (120 k-points) to 14 s (112 k-points) on 16 vCPUs (AMD EPYC), summing to 47 s.", "r²SCAN+rVV10 relaxation, 3 runs (6 atoms): from 19 s (660 k-points, 6 steps) to 23 s (252 k-points, spin-polarised, 8 steps) on 16 vCPUs (AMD EPYC), summing to 63 s.", "r²SCAN+rVV10 single point with band energies (6 atoms, 350 k-points, bands at 452 k-points): 12 s on 16 vCPUs (AMD EPYC).", "r²SCAN+rVV10 single point with density of states (6 atoms, 128 k-points, 1,024-point k-mesh for the density of states): 7 s on 16 vCPUs (AMD EPYC).", "r²SCAN+rVV10+SOC single point with density of states (6 atoms, 128 k-points, 1,024-point k-mesh for the density of states): 24 s on 16 vCPUs (AMD EPYC).", "Together these used 48 vCPU-minutes."]}}